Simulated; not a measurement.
{"formula": "FeGe(OH)6", "space_group": "P-1", "property": "relaxed structure and ground state", "method": {"name": "r²SCANh", "program": "dft", "in_general": "The crystal is relaxed with density functional theory in a plane-wave PAW code, using r²SCANh, a hybrid of r²SCAN with a tenth of exact exchange, with spin. DFT starts from a learned potential's guess (PET-MAD or PET-OMat) where that lies near the starting structure, and from the starting structure too where the guess goes far. A few collinear magnetic orders are tried wherever a moment survives, and the relaxation keeps the starting symmetry unless such an order lowers it. All this is at 0 K, for perfectly ordered crystals, without zero-point energy, spin–orbit coupling, a Hubbard U or long-range dispersion forces. Here r²SCAN relaxes each crystal first and searches its magnetic orders. r²SCANh then relaxes it again on a coarser k-mesh, and its energy is corrected to the usual mesh by the change that r²SCAN shows between the two. That leaves an error of about 2 meV per atom in an insulator, and up to 20 in a metal. Where both functionals give a crystal no moments and a gap of over 0.15 eV, and r²SCAN shows that the coarser mesh displaces its structure, that is corrected in the same way.", "caveats": ["The real crystal is in P4₂/n, with its H disordered. This is an ordered model of it."]}, "values": {"volume_Å3_per_atom": 7.51, "density_g_per_cm3": 3.64, "formation_energy_eV_per_atom": -1.312, "band_gap_eV": 2.65, "least_direct_gap_eV": 2.76, "magnetic_order": "ferrimagnetic", "net_spin_moment_μB_per_formula_unit": 2.0, "largest_atomic_spin_moment_μB": 3.51}, "structure": {"cell": {"a": 7.426, "b": 7.514, "c": 7.533, "alpha": 90.17, "beta": 90.33, "gamma": 90.12}, "sites": [["Fe", "1a", 0, 0, 0], ["Fe", "1e", 0.5, 0.5, 0], ["Fe", "1f", 0.5, 0, 0.5], ["Fe", "1g", 0, 0.5, 0.5], ["Ge", "1b", 0, 0, 0.5], ["Ge", "1c", 0, 0.5, 0], ["Ge", "1d", 0.5, 0, 0], ["Ge", "1h", 0.5, 0.5, 0.5], ["O", "2i", 0.0563, 0.4269, 0.7684], ["O", "2i", 0.0716, 0.0717, 0.7302], ["O", "2i", 0.0814, 0.7333, 0.9391], ["O", "2i", 0.0849, 0.7672, 0.551], ["O", "2i", 0.2323, 0.0636, 0.4198], ["O", "2i", 0.2351, 0.4369, 0.0752], ["O", "2i", 0.2654, 0.0805, 0.058], ["O", "2i", 0.2677, 0.4228, 0.4309], ["O", "2i", 0.4147, 0.5536, 0.7317], ["O", "2i", 0.42, 0.943, 0.7661], ["O", "2i", 0.4308, 0.7695, 0.0704], ["O", "2i", 0.4384, 0.7322, 0.4304], ["H", "2i", 0.0633, 0.296, 0.76], ["H", "2i", 0.0925, 0.7378, 0.8103], ["H", "2i", 0.1975, 0.0349, 0.7412], ["H", "2i", 0.2092, 0.7617, 0.5096], ["H", "2i", 0.238, 0.0578, 0.29], ["H", "2i", 0.2395, 0.4407, 0.2057], ["H", "2i", 0.2609, 0.2115, 0.056], ["H", "2i", 0.2628, 0.2929, 0.438], ["H", "2i", 0.2908, 0.5112, 0.7353], ["H", "2i", 0.303, 0.7588, 0.0379], ["H", "2i", 0.4077, 0.8139, 0.7609], ["H", "2i", 0.4355, 0.7369, 0.3008]], "relaxed_in": "r²SCANh", "starting_structure": "one from the Crystallography Open Database (Ross et al., American Mineralogist, 1988), to which we added H by geometry", "before_relaxation": {"space_group": "P1", "cell": {"a": 7.488, "b": 7.594, "c": 7.594, "alpha": 90, "beta": 90, "gamma": 90}, "sites": [["Fe", "1a", 0, 0, 0], ["Fe", "1a", 0, 0.5, 0.5], ["Fe", "1a", 0.5, 0, 0.5], ["Fe", "1a", 0.5, 0.5, 0], ["Ge", "1a", 0, 0, 0.5], ["Ge", "1a", 0, 0.5, 0], ["Ge", "1a", 0.5, 0, 0], ["Ge", "1a", 0.5, 0.5, 0.5], ["O", "1a", 0.065, 0.073, 0.268], ["O", "1a", 0.065, 0.427, 0.232], ["O", "1a", 0.083, 0.733, 0.057], ["O", "1a", 0.083, 0.767, 0.443], ["O", "1a", 0.233, 0.063, 0.579], ["O", "1a", 0.233, 0.437, 0.921], ["O", "1a", 0.267, 0.079, 0.937], ["O", "1a", 0.267, 0.421, 0.563], ["O", "1a", 0.417, 0.557, 0.267], ["O", "1a", 0.417, 0.943, 0.233], ["O", "1a", 0.435, 0.732, 0.573], ["O", "1a", 0.435, 0.768, 0.927], ["O", "1a", 0.565, 0.232, 0.073], ["O", "1a", 0.565, 0.268, 0.427], ["O", "1a", 0.583, 0.057, 0.767], ["O", "1a", 0.583, 0.443, 0.733], ["O", "1a", 0.733, 0.579, 0.437], ["O", "1a", 0.733, 0.921, 0.063], ["O", "1a", 0.767, 0.563, 0.079], ["O", "1a", 0.767, 0.937, 0.421], ["O", "1a", 0.917, 0.233, 0.557], ["O", "1a", 0.917, 0.267, 0.943], ["O", "1a", 0.935, 0.573, 0.768], ["O", "1a", 0.935, 0.927, 0.732], ["H", "1a", 0.0227, 0.1965, 0.2717], ["H", "1a", 0.098, 0.7688, 0.3135], ["H", "1a", 0.1963, 0.4359, 0.2196], ["H", "1a", 0.2124, 0.7271, 0.0308], ["H", "1a", 0.216, 0.0491, 0.7075], ["H", "1a", 0.2178, 0.462, 0.7939], ["H", "1a", 0.2824, 0.2997, 0.5176], ["H", "1a", 0.2879, 0.2068, 0.9522], ["H", "1a", 0.2896, 0.9767, 0.2244], ["H", "1a", 0.303, 0.7289, 0.5668], ["H", "1a", 0.4159, 0.6869, 0.2785], ["H", "1a", 0.4747, 0.7769, 0.803], ["H", "1a", 0.5237, 0.2194, 0.1962], ["H", "1a", 0.5886, 0.3134, 0.7201], ["H", "1a", 0.6963, 0.2832, 0.4233], ["H", "1a", 0.7091, 0.021, 0.7825], ["H", "1a", 0.7216, 0.7069, 0.4594], ["H", "1a", 0.726, 0.7974, 0.0222], ["H", "1a", 0.7762, 0.9521, 0.2918], ["H", "1a", 0.7836, 0.5463, 0.2072], ["H", "1a", 0.7914, 0.2798, 0.9815], ["H", "1a", 0.8034, 0.5682, 0.7798], ["H", "1a", 0.9015, 0.2142, 0.6851], ["H", "1a", 0.9726, 0.8023, 0.7243]]}}, "notes_on_the_results": {"notes": ["Relaxed FeGe(OH)₆: space group P-1, 56 atoms in the primitive cell, 7.51 Å³ per atom, 3.64 g/cm³", "The crystal began in space group P1 with 56 atoms in the primitive cell, and ended within 0.03 Å of this higher symmetry.", "Neighbours: Fe1, Fe2, Fe3 and Fe4 have 6 O at 2.10 to 2.17 Å [FeO₆ octahedron, angles 84 to 96°]. Ge1, Ge2, Ge3 and Ge4 have 6 O at 1.88 to 1.91 Å [GeO₆ octahedron]. O1, O2, O3, O4, O5, O6, O7, O8, O9, O10, O11 and O12 have 1 H at 0.97 to 0.99 Å, 1 Ge at 1.88 to 1.91 Å and 1 Fe at 2.10 to 2.17 Å (Ge–O–Fe 134 to 140°). H1, H6, H7 and H8 have 1 O at 0.98 to 0.99 Å, and face 1 O at 1.70 to 1.74 Å (O–H···O 171 to 176°). H2, H3, H4, H5, H9, H10, H11 and H12 have 1 O at 0.97 to 0.98 Å, and face 1 O at 1.75 to 1.97 Å (O–H···O 170 to 175°). The shortest Fe–Ge distance is 3.71 Å.", "DFT ends in this structure both from the starting structure and from a learned potential's guess. Those two relaxations were in r²SCAN, from whose result r²SCANh went on.", "Formation energy: −1.312 eV per atom, from ferromagnetic bcc Fe (space group Im-3m), Ge (space group Fd-3m), O₂ molecules and H₂ molecules.", "Magnetism: undecided, since a doubled cell would be over our limit of 80 atoms, and so no order that alternates from cell to cell was tried. The results here are for the lowest order that was found without doubling the cell, which is ferrimagnetic, with a net moment of 2.00 μB per formula unit (μ₀M = 0.222 T). There too, the lowest states are too close to rank with confidence. That doubt is from r²SCAN's search. Spins are opposed in all of the Fe1–Fe3 pairs at 5.27 Å and in none of the Fe2–Fe4 pairs at 5.27 Å. The moments within atomic spheres, whose radii are about 0.4 of each atom's shortest bond and so grow with it, are Fe4 3.51, Fe1 −3.49, Fe2 3.49, Fe3 3.50 μB. r²SCAN searched the magnetic orders from nine collinear starts, and its best with opposed spins was then relaxed in r²SCANh, as were parallel spins. In r²SCANh it lies 0.6 meV per Fe below them, which is too little to rank them. The order that can't be ranked against this one has a net moment. In r²SCAN itself, the best order with opposed spins lies 0.6 meV per Fe below parallel spins.", "r²SCAN had relaxed the crystal to 7.53 Å³ per atom.", "The first relaxation, in r²SCAN, raised the symmetry, so r²SCANh was also started from the starting structure. That start ended within 4 meV per atom of the first, which is too near to rank them on these k-meshes. The first one's result is given.", "Band gap (r²SCANh): 2.65 eV, from the top of the valence bands at the zone-boundary point k = (0, 0.5, 0) in the minority spin to the bottom of the conduction bands at Γ in the other. The least direct gap within one spin is 2.76 eV, at Γ. On this structure r²SCAN's gap is 1.12 eV, and its least direct gap within one spin is 1.19 eV. Here k is in the reciprocal axes of the conventional cell."]}, "run_times": {"this_calculation": ["The learned potential PET-OMat, first guess at the structure, which DFT may not use (56 atoms): 25 s on 4 vCPUs (AMD EPYC).", "r²SCAN single point, 33 runs (56 atoms): from 8 s (36 k-points, light settings) to 6.9 min (96 k-points, spin-polarised) on 16 vCPUs, summing to 53 min.", "r²SCAN relaxation, 4 runs (56 atoms, spin-polarised): from 2.4 min (3×3×3 k-mesh, 6 steps) to 5.6 min (48 k-points, 8 steps) on 16 vCPUs, summing to 13 min.", "r²SCANh single point, 5 runs (56 atoms, 16 k-points, spin-polarised): 2.1 to 7.2 min each on 16 vCPUs, summing to 23 min.", "PBEsol+U single point, 8 runs (56 atoms, 8 k-points, spin-polarised): 23 to 49 s each on 4 vCPUs, summing to 4.8 min.", "PBEsol+U search for the lowest filling of the orbitals, 4 runs (56 atoms, 8 k-points, spin-polarised, light settings): 3.5 to 6.1 min each on 4 vCPUs, summing to 18 min.", "r²SCANh single point, 4 runs (56 atoms, 16 k-points, spin-polarised): 24 min to 2.0 h each on 16 vCPUs, summing to 4.3 h.", "r²SCANh relaxation, 4 runs (56 atoms, 16 k-points, spin-polarised): from 5.8 min (5 steps) to 40 min (8 steps) on 16 vCPUs, summing to 69 min.", "r²SCAN single point with band energies, 2 runs (56 atoms, 96 k-points, spin-polarised): 3.9 min (bands at 22 k-points) and 4.4 min (bands at 69 k-points) on 16 vCPUs (Intel Xeon).", "Together these used 114 vCPU-hours."]}}